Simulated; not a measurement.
{"formula": "YF3", "space_group": "Cmcm", "property": "lattice thermal conductivity", "of": {"temperature_K": 300}, "method": {"name": "the phonons' Boltzmann equation with three-phonon, four-phonon and isotope scattering, and wave-like tunnelling between branches, on forces from r²SCAN", "program": "The DFT code, phono3py 4.13 and FourPhonon 1.3, with our own scripts for the force constants", "known_error": "In our test of r²SCAN near 300 K on 44 crystals that are bonded in three dimensions, it lay typically 13% above single crystals' measured values and 50% above polycrystals', and one in ten was off by a factor of 2."}, "notes": ["The conductivity is a mean over directions, for the perfect lattice as it is at 0 K, whether or not that survives to this temperature.", "The force constants were fitted to the forces in 140 randomly displaced supercells, with Born charges found by perturbation theory with r²SCAN.", "The strongest bonds set the cubic forces' share, which says little of a loosely held atom.", "The carriers' medians are weighted by the heat that each mode carries, and that of the free path needn't be the product of the other two. These medians follow whichever modes still carry the heat, so more scattering can raise them.", "Branches are counted from the lowest at each wavevector.", "The phonons' mesh has 1,274 wavevectors, and a listed mode's share of the heat is that of all its equivalent wavevectors together. The modes nearest Γ also stand for the longer waves that the mesh misses, so their shares, and those of the lowest frequencies, depend on the mesh.", "Tunnelling between branches is in the conductivity, and is left out of the shares of the heat and of the medians.", "An element's sites are numbered in the order in which the structure lists them.", "Wavevectors q are in the reciprocal axes of the conventional cell.", "The remaining notes are on the crystal's structure and ground state.", "The gap of a halide in r²SCAN is typically 25 to 35% too narrow, by our tests."], "structure": {"cell": {"a": 3.588, "b": 7.747, "c": 6.886}, "sites": [["Y", "4c", 0, 0.2511, 0.25], ["F", "4c", 0, 0.5506, 0.25], ["F", "8f", 0, 0.1565, 0.5663]], "relaxed_in": "r²SCAN", "starting_structure": "a calculated one from the Open Quantum Materials Database"}, "values": {"conductivity_W_per_m_K": 6.1, "conductivity_by_axis_W_per_m_K": {"a": 6.5, "b": 5.2, "c": 6.6}, "isotopically_pure_conductivity_W_per_m_K": 6.1, "conductivity_in_100_nm_grains_W_per_m_K": 4.9, "conductivity_by_axis_within_one_100_nm_grain_W_per_m_K": {"a": 5.3, "b": 4.3, "c": 5.2}, "frequency_below_which_heat_is_carried_in_100_nm_grains_cm-1": {"50%": 108, "90%": 239}, "percent_of_heat_by_the_lowest_three_branches_in_100_nm_grains": 63, "lattice_thermal_diffusivity_mm2_per_s": 2.1, "isochoric_heat_capacity_MJ_per_m3_K": 2.95, "heat_carriers": {"median_free_path_nm": 10, "median_speed_km_per_s": 3.1, "median_lifetime_ps": 3.0, "percent_of_heat_capacity_that_carries_half_the_heat": 2.6}, "frequency_below_which_heat_is_carried_cm-1": {"50%": 94, "90%": 217}, "percent_of_heat_by_frequency_cm-1": {"0 to 50": 23, "50 to 100": 31, "100 to 150": 24, "150 to 200": 10, "200 to 250": 6, "250 to 300": 3, "over 300": 5}, "percent_of_heat_by_branch": {"1": 26, "2": 22, "3": 22, "4": 8, "5": 5, "6": 3, "7 to 24": 14}, "modes_that_carry_the_most_heat": [{"branch": 3, "at": "q = (1/13, 0, 0)", "equivalent_wavevectors": 2, "frequency_cm-1": 46, "speed_km_per_s": 6.4, "lifetime_ps": 22, "percent_of_heat": 2.1}, {"branch": 3, "at": "q = (0, 1/7, 1/7)", "equivalent_wavevectors": 4, "frequency_cm-1": 52, "speed_km_per_s": 5.7, "lifetime_ps": 17, "percent_of_heat": 2.1}, {"branch": 3, "at": "q = (0, 0, 1/7)", "equivalent_wavevectors": 2, "frequency_cm-1": 45, "speed_km_per_s": 6.3, "lifetime_ps": 21, "percent_of_heat": 1.9}, {"branch": 3, "at": "q = (1/13, 1/7, 1/7)", "equivalent_wavevectors": 8, "frequency_cm-1": 71, "speed_km_per_s": 6.0, "lifetime_ps": 7.6, "percent_of_heat": 1.8}, {"branch": 3, "at": "q = (1/13, 0, 1/7)", "equivalent_wavevectors": 4, "frequency_cm-1": 65, "speed_km_per_s": 6.2, "lifetime_ps": 10, "percent_of_heat": 1.5}, {"branch": 1, "at": "q = (1/13, 1/7, 1/7)", "equivalent_wavevectors": 8, "frequency_cm-1": 37, "speed_km_per_s": 3.2, "lifetime_ps": 19, "percent_of_heat": 1.3}, {"branch": 1, "at": "q = (0, 0, 1/7)", "equivalent_wavevectors": 2, "frequency_cm-1": 17, "speed_km_per_s": 2.5, "lifetime_ps": 90, "percent_of_heat": 1.3}, {"branch": 1, "at": "q = (0, 1/7, 0)", "equivalent_wavevectors": 2, "frequency_cm-1": 15, "speed_km_per_s": 2.4, "lifetime_ps": 110, "percent_of_heat": 1.2}], "heat_capacity_weighted_anharmonic_linewidth_percent_of_frequency": 2.6, "cubic_forces_at_classical_thermal_displacements_percent_of_harmonic": 15, "four_phonon_percent_of_heat_carrying_phonons_scattering": 4, "tunnelling_percent_of_conductivity": 6}, "ground_state": {"method": "r²SCAN", "program": "dft", "energy_above_hull_meV_per_atom": 27, "magnetic_order": "none"}, "notes_on_the_results": {"notes": ["The conductivity would be 4% higher without four-phonon scattering, and unchanged in the relaxation-time approximation.", "Our own correction for the longest sound waves, which phono3py's mesh samples poorly, gives 9% of the conductivity.", "The grains' walls are taken to scatter every phonon. The conductivity in grains includes 0.36 W/(m K) of tunnelling, which was calculated again with the walls' scattering added to the modes' widths. The values by axis within one grain include tunnelling.", "Tunnelling isn't calculated again for the mean values without four-phonon scattering and with one isotope of each element, but is held at 0.35 W/(m K).", "By the fitted force constants, the lowest optical mode at Γ is 89 cm⁻¹, moving the atoms mostly along b, with 91% of its kinetic energy on Y; and the lowest mode of the waves that double the cell, at q = (0, 0, 1/2), is 58 cm⁻¹, moving the atoms mostly along b, with 72% of its kinetic energy on Y and 28% on F (18% on F2). A mode can be low because its atoms are heavy, so these shares needn't show which atom is held most loosely.", "A separate calculation of its harmonic spectrum, by frozen waves, found no imaginary mode at its own wavevectors.", "The remaining notes are on the crystal's structure and ground state.", "The crystal lies 27 meV per atom above another structure of this formula, a measured one (COD 4124705) in space group Pnma."]}, "run_times": {"this_property": ["Drawing of randomly displaced supercells: 1 s on 4 vCPUs (Intel Xeon).", "r²SCAN single point, 142 runs: from 6 s (24 atoms, 2×2×2 k-mesh) to 19 s (40 atoms, 8 k-points) on 4 vCPUs (AMD EPYC), summing to 29 min.", "r²SCAN single point, 2 runs (40 atoms, 18 k-points): 9 to 10 s each on 16 vCPUs (AMD EPYC).", "r²SCAN DFPT permittivity and Born charges with their ground state (8 atoms, 120 k-points, further k-points of its own for the field's response): 9 s on 4 vCPUs (AMD EPYC).", "phono3py and FourPhonon, phonon Boltzmann transport with three-phonon scattering and randomly sampled four-phonon processes, after a fit of force constants to given forces (8 atoms, 1,274 three-phonon q-points): 5.0 min on 16 vCPUs (AMD EPYC).", "Together these used 3.3 vCPU-hours."]}}